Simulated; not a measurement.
{"series": "Capture at the levels of In_Hf–Mg_Hf in monoclinic HfO₂", "what_changes": "the charge", "about": "These values are gathered from the members' own records, and the series may have further members that aren't given here. A pair of members is compared in the methods that have both. The methods disagree on it if two put it in opposite orders, each by more than any stated margin, and it's otherwise too close to tell if one is within that margin. Signs are counted likewise. A percentage is null where the mean size is within the margin. Agreement between methods doesn't show that they're right.", "quantities": [{"quantity": "the level above the valence band, in eV", "methods_and_checks": ["DFT, in supercells of 120 to 224 sites, with the screened hybrid HSE06, r²SCAN with 1/ε∞ of exact exchange (DD-r²SCAN), the middle-range hybrid HISS and plain r²SCAN. Each has its own band edges and its own curves, along the line between the two charges' minima. A small v is a vacancy. HSE06's levels passed their lab check, missing 55 measured ones, mostly in Si, Ge and GaN, by 0.13 eV on average (10% of the gap), while HISS's and r²SCAN's failed it. HSE06's differences within a host missed by 0.14 eV, nearly their own mean size, its only three in oxides were about 0.4 eV too shallow, and no gate oxide or silicon nitride was checked."], "members": [{"member": "(+2/+1)", "note": "Its own record has further notes.", "DD-r²SCAN": 0.78, "HISS": 0.79}, {"member": "(+1/0)", "note": "Its own record has further notes.", "HSE06": 0.45, "DD-r²SCAN": 0.96, "HISS": 1.03}, {"member": "(0/-1)", "HSE06": 1.02, "DD-r²SCAN": 1.4, "HISS": 1.45, "r²SCAN": 0.36}, {"member": "(-1/-2)", "note": "-2 is never the stable charge. Its own record has further notes.", "HSE06": 2.18, "DD-r²SCAN": 2.34, "HISS": 2.67, "r²SCAN": 1.14}]}, {"quantity": "the mean of the two charges' relaxation energies, in eV", "methods_and_checks": ["DFT, in supercells of 120 to 224 sites, with the screened hybrid HSE06, r²SCAN with 1/ε∞ of exact exchange (DD-r²SCAN), the middle-range hybrid HISS and plain r²SCAN. Each has its own band edges and its own curves, along the line between the two charges' minima. A small v is a vacancy. These missed their lab check: 20 in HSE06, mostly in GaN, were too large by 0.17 eV on average (53% of their mean), as an offset and not a factor, though changes within a host were good to 28%."], "members": [{"member": "(+2/+1)", "note": "Its own record has further notes. HSE06's, DD-r²SCAN's and HISS's rest on an extended curve.", "HSE06": 1.21, "DD-r²SCAN": 1.29, "HISS": 1.42}, {"member": "(+1/0)", "note": "Its own record has further notes. HSE06's, DD-r²SCAN's and HISS's rest on an extended curve.", "HSE06": 1.23, "DD-r²SCAN": 1.33, "HISS": 1.51}, {"member": "(0/-1)", "note": "HSE06's, DD-r²SCAN's, HISS's and r²SCAN's rest on an extended curve.", "HSE06": 1.36, "DD-r²SCAN": 1.46, "HISS": 1.64, "r²SCAN": 0.93}, {"member": "(-1/-2)", "note": "-2 is never the stable charge. Its own record has further notes. HSE06's and HISS's rest on an extended curve. In r²SCAN the relaxation energy of In_Hf–Mg_Hf(-1) is from a calculated point that the curves leave out, where the carrier has partly spread.", "HSE06": 3.54, "DD-r²SCAN": 3.68, "HISS": 4.24}]}, {"quantity": "the classical barrier to capturing an electron, in eV, where the level is in the gap and the curves give one under 2.5", "methods_and_checks": ["DFT, in supercells of 120 to 224 sites, with the screened hybrid HSE06, r²SCAN with 1/ε∞ of exact exchange (DD-r²SCAN), the middle-range hybrid HISS and plain r²SCAN. Each has its own band edges and its own curves, along the line between the two charges' minima. A small v is a vacancy. These missed their lab check: half of 16 in HSE06 were 0.12 to 2.3 eV where the measured activation energy is under 0.09, so a high one doesn't show that the real capture is slow."], "members": [{"member": "(+2/+1)", "note": "Its own record has further notes. HSE06's is over 2.5."}, {"member": "(+1/0)", "note": "Its own record has further notes. HSE06's is over 2.5."}, {"member": "(0/-1)"}, {"member": "(-1/-2)", "note": "-2 is never the stable charge. Its own record has further notes. HSE06's, DD-r²SCAN's, HISS's and r²SCAN's rest on an extended curve.", "HSE06": 0.03, "DD-r²SCAN": 0.0, "HISS": 0.05, "r²SCAN": 0.01}]}, {"quantity": "the classical barrier to capturing a hole, in eV, where the level is in the gap and the curves give one under 2.5", "methods_and_checks": ["DFT, in supercells of 120 to 224 sites, with the screened hybrid HSE06, r²SCAN with 1/ε∞ of exact exchange (DD-r²SCAN), the middle-range hybrid HISS and plain r²SCAN. Each has its own band edges and its own curves, along the line between the two charges' minima. A small v is a vacancy. These missed their lab check: half of 16 in HSE06 were 0.12 to 2.3 eV where the measured activation energy is under 0.09, so a high one doesn't show that the real capture is slow."], "members": [{"member": "(+2/+1)", "note": "Its own record has further notes. HSE06's, DD-r²SCAN's and HISS's rest on an extended curve.", "DD-r²SCAN": 0.04, "HISS": 0.07}, {"member": "(+1/0)", "note": "Its own record has further notes. HSE06's, DD-r²SCAN's and HISS's rest on an extended curve.", "DD-r²SCAN": 0.02, "HISS": 0.04}, {"member": "(0/-1)", "note": "HSE06's, DD-r²SCAN's, HISS's and r²SCAN's rest on an extended curve.", "HSE06": 0.01, "DD-r²SCAN": 0.0, "HISS": 0.0, "r²SCAN": 0.05}, {"member": "(-1/-2)", "note": "-2 is never the stable charge. Its own record has further notes. r²SCAN's rests on an extended curve."}]}]}